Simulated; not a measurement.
{"formula": "ScAg3", "space_group": "Pmmn", "property": "optical response and colour of a metal", "method": {"name": "r²SCAN", "program": "dft", "known_error": "In our tests on 21 metals, its reflectance near 633 nm missed the measured one by 4 percentage points in the median, but by 19 to 28 in copper, TiN and AuAl₂, and in an earlier test by 38 in VN."}, "notes": ["The spectrum is that of independent particles, without local fields or spin–orbit coupling. The free electrons' damping isn't calculated, but taken as 0.1 eV. The transitions between bands are smeared by 0.1 eV, and their lifetimes, which would smooth peaks and dips, are left out.", "A reflectance is a flat surface's at normal incidence, and the colour is that of its mirror reflection in daylight. They and ε are means over polarisations. The film is free-standing and has that mean ε, and the sunlight is AM1.5G. The sphere is far smaller than the wavelength, and a value for a range is a mean over photon energy.", "r²SCAN puts the filled d bands of Ag too high, so any transitions from them begin too low, in a true metal by some tenths of an eV.", "The lowest plasmon is taken as the first energy at which ε₁ rises through zero with an ε₂ under 2, or under 5 if that zero is sharp. The strongest peak of energy loss can lie far higher. Over 8 eV ε₁ often grazes zero, so the plasmon can be many eV wide, and another zero could have counted. Its energy hasn't been tested against measurement."], "caution": "The crystal's structure or ground state is in some doubt; see the notes after the results.", "values": {"unscreened_plasma_energy_of_free_electrons_eV": 4.56, "least_unscreened_plasma_energy_over_polarisations_eV": 3.7, "polarisation_of_plasmon_and_onset": "along b", "lowest_plasmon_eV": 9.65, "interband_onset_eV": null, "reflectance_percent": {"450 nm": 40, "550 nm": 52, "633 nm": 58, "650 nm": 58}, "permittivity_at_633_nm": {"ε1": -4.8, "ε2": 15}, "interband_ε2": {"0.5 eV": 73, "0.75 eV": 37, "1 eV": 23, "1.25 eV": 18, "1.5 eV": 14, "2 eV": 14, "3 eV": 8.2, "5 eV": 5.4}, "plasmonic_quality_−ε1/ε2_at_633_nm": 0.33, "colour_CIELAB": {"L*": 77, "a*": 1, "b*": 13, "C*": 13}, "sunlight_absorbed_by_an_opaque_piece_percent": 40, "daylight_through_a_10_nm_film_percent": 36, "width_of_hyperbolic_range_eV": 0.0, "absorption_of_a_small_sphere_in_water_um2_per_um3": {"400 to 700 nm": 25, "700 to 1350 nm": 6.3}, "mean_interband_ε2_from_800_to_2500_nm": 29}, "structure": {"origin_choice": 2, "cell": {"a": 4.853, "b": 5.895, "c": 5.057}, "sites": [["Sc", "2a", 0.25, 0.25, 0.1532], ["Ag", "2b", 0.25, 0.75, 0.1677], ["Ag", "4e", 0.25, 0.5028, 0.6611]], "relaxed_in": "r²SCAN", "starting_structure": "a calculated one from the Open Quantum Materials Database"}, "ground_state": {"method": "r²SCAN", "program": "dft", "energy_above_hull_meV_per_atom": 18, "magnetic_order": "none"}, "notes_on_the_results": {"notes": ["The free electrons' plasma energy is 4.56 eV (4.7 along a, 5.1 along b and 3.7 along c). The plasmon is given for light polarised along b, where the crystal conducts best. That polarisation's ε₁ first rises through zero at 2.92 eV, but with an ε₂ of 6.5 that is too damped to count as a plasmon. The lowest zero that is sharp, or has little loss, is the plasmon at 9.65 eV.", "Up to 8 eV, the mean ε₂ of the transitions between bands has a local peak of 14 at 3.8 eV. For light polarised along b, the ε₂ of the transitions between bands is already over 1 at 0.3 eV, the lowest energy that is looked at, so no onset is given. A clear window, in which it stays under 1 just above the plasmon, is looked for only where the plasmon lies under 5 eV.", "At 633 nm, by axis, ε is −2.3 + 13i along a, −8.2 + 9.6i along b and −3.9 + 21i along c. Depending on the polarisation, it reflects 51% along a, 64% along b and 58% along c, a contrast of 13 points.", "Between 0.5 and 5 eV, a small sphere of it in water absorbs with its most prominent peak at 2.76 eV, where its cross-section for each volume is 31 μm² per μm³ and ε is −1.4 + 6.5i for the polarisation that absorbs most. By 5 eV that cross-section has risen further, to 94. The sphere's plasmon needs ε₁ near −3.5 and a small ε₂.", "From 1.18 eV to 1.85 eV, ε₁ is negative for one polarisation and positive for another, and that is the widest of several such stretches. But to count as hyperbolic it has to be larger in size than ε₂ in both, and no such range is 0.05 eV wide. Within that stretch it comes nearest at 1.64 eV, where ε is −3.0 + 12i along a, −14 + 9.9i along b and 4.2 + 21i along c.", "The remaining notes are on the crystal's structure and ground state.", "Learned potentials relaxed some other structures of this formula and put them higher, and DFT didn't calculate them, so one may still be lower."]}, "run_times": {"this_property": ["r²SCAN single point with independent-particle optics (8 atoms, 420 k-points, 210-point k-mesh for the optics, 123 bands, k·p interpolation between the k-points): 75 s on 4 vCPUs (AMD EPYC)."]}}